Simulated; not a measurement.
{"formula": "Cs2KAl3F12", "space_group": "R-3m", "property": "Raman spectrum", "method": {"name": "harmonic modes at Γ, from force constants, Born charges and Raman tensors by perturbation theory in r²SCAN, with Placzek's formula for a powder's areas at 532 nm and 300 K, off resonance", "program": "The DFT code, with our own scripts for the modes, their symmetries and their areas", "known_error": "In our tests on 40 insulators, half of 110 measured Raman lines were met within 1.4%, and nine in ten within 7%; the line of largest area was the one that is measured strongest in 8 of 10 crystals (whose spectra we took from memory), and no efficiency was set against a measured one."}, "notes": ["Strongest means of largest area. Widths aren't calculated, and a narrow line may stand taller.", "Only a few kinds of bond are examined in naming a mode's motion, so it may also stretch others.", "Wavevectors q are in the reciprocal axes of the conventional cell.", "The remaining notes are on the crystal's structure and ground state.", "The gap of a halide in r²SCAN is typically 25 to 35% too narrow, by our tests."], "caution": "Some of these results are doubtful; see the notes after them.", "structure": {"cell": {"a": 7.07, "c": 18.76}, "sites": [["Cs", "6c", 0, 0, 0.3829], ["K", "3a", 0, 0, 0], ["Al", "9d", 0.5, 0, 0.5], ["F", "18h", 0.1244, 0.8756, 0.1597], ["F", "18h", 0.1541, 0.8459, 0.7402]], "relaxed_in": "r²SCAN", "starting_structure": "a calculated one from the Materials Cloud three-dimensional crystals database, as copied in the data set Massive Atomic Diversity"}, "values": {"lines_allowed_by_symmetry": 12, "strongest_line_cm-1": 529, "strongest_line_percent_of_area": 59, "strongest_line_efficiency_1e-9_per_cm_per_sr": 8.3, "total_efficiency_1e-9_per_cm_per_sr": 14, "lines": [{"frequency_cm-1": 36, "symmetry": "Eg", "area_percent_of_strongest": null, "kinetic_energy_and_motion": "Cs 57%, F 43%"}, {"frequency_cm-1": 70, "symmetry": "Eg", "area_percent_of_strongest": 8, "kinetic_energy_and_motion": "F 57%, Cs 43%"}, {"frequency_cm-1": 73, "symmetry": "A1g", "area_percent_of_strongest": 1, "kinetic_energy_and_motion": "Cs 99%"}, {"frequency_cm-1": 136, "symmetry": "A1g", "area_percent_of_strongest": 14, "kinetic_energy_and_motion": "F 99%"}, {"frequency_cm-1": 217, "symmetry": "Eg", "area_percent_of_strongest": 3, "kinetic_energy_and_motion": "F 100%"}, {"frequency_cm-1": 244, "symmetry": "Eg", "area_percent_of_strongest": 30, "kinetic_energy_and_motion": "F 100%"}, {"frequency_cm-1": 351, "symmetry": "Eg", "area_percent_of_strongest": "<1", "kinetic_energy_and_motion": "F 100%"}, {"frequency_cm-1": 360, "symmetry": "A1g", "area_percent_of_strongest": 8, "kinetic_energy_and_motion": "F 100%"}, {"frequency_cm-1": 370, "symmetry": "A1g", "area_percent_of_strongest": "<1", "kinetic_energy_and_motion": "F 100%"}, {"frequency_cm-1": 440, "symmetry": "Eg", "area_percent_of_strongest": 5, "kinetic_energy_and_motion": "F 100%; stretches Al–F"}, {"frequency_cm-1": 529, "symmetry": "A1g", "area_percent_of_strongest": 100, "kinetic_energy_and_motion": "F 100%; stretches Al–F"}, {"frequency_cm-1": 613, "symmetry": "Eg", "area_percent_of_strongest": "<1", "kinetic_energy_and_motion": "F 100%; stretches Al–F"}], "optical_modes_by_where_symmetry_allows_them": {"Raman": "5A1g + 7Eg", "infrared": "7A2u + 10Eu", "neither Raman nor infrared": "3A1u + 2A2g"}, "mean_electronic_permittivity": 2.04}, "ground_state": {"method": "r²SCAN", "program": "dft", "energy_above_hull_meV_per_atom": 0, "magnetic_order": "none"}, "notes_on_the_results": {"notes": ["Its lines under 50 cm⁻¹ aren't counted among the strongest, in the shares or in the efficiencies. They lie close to the laser's own line, and their areas go nearly as the inverse square of an unsure frequency. As calculated, and in percent of the strongest line above 50 cm⁻¹, the area is 2 at 36 cm⁻¹.", "In the vibration at 529 cm⁻¹, with the largest move of an atom taken as 0.1 Å, the first-order changes of length include 0.00 to +0.10 Å for Al–F (1.75 to 1.84 Å long, and changing most at 1.75), −0.05 Å for K–F (2.59 Å long) and −0.08 to −0.01 Å for Cs–F (2.98 to 3.57 Å long, and changing most at 2.98).", "For the three strongest lines above 50 cm⁻¹, the sites with at least 15% of the kinetic energy are: F2 (98%) in the A1g line at 529 cm⁻¹; F2 (96%) in the Eg line at 244 cm⁻¹; F1 (51%) and F2 (49%) in the A1g line at 136 cm⁻¹. An element's sites are numbered in the structure's order.", "Its harmonic spectrum, by frozen waves, has a mode of 27i cm⁻¹ at q = (0, 0, 3/2), so the crystal may distort at 0 K, and all of this is for the undistorted structure."]}, "run_times": {"this_property": ["r²SCAN DFPT Γ-point phonons, permittivity and Born charges with their ground state (18 atoms, 50 k-points, further k-points of its own for the field's response): 32 s on 16 vCPUs (AMD EPYC).", "r²SCAN DFPT Raman tensors and χ⁽²⁾ with their ground state (18 atoms, 3×3×3 k-mesh, further k-points of its own for the field's response): 64 s on 16 vCPUs (Intel Xeon).", "Together these used 26 vCPU-minutes."]}}